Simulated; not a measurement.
{"formula": "YFe2CmO6", "space_group": "Pmc2_1", "property": "relaxed structure and formation energy", "method": {"name": "r²SCAN+U (U = 2.5 eV on Fe)", "program": "dft", "known_error": "On oxides and halides with a U in our tests, it missed measured formation enthalpies by 0.03 eV per atom and volumes by 1% on average."}, "notes": ["DFT took every step of the relaxation. No distortion of lower symmetry was looked for, except any that an order of spins or orbitals brings, so the crystal may be unstable against one.", "The values with spin–orbit coupling rest on a further run, with no atom moved and the spins started along c. All the others leave it out. With Pa to Cm we haven't tested the coupling's effect on the formation energy against measurement, and it can differ much between functionals and between programs.", "The hull is built from a list of measured and predicted phases of these elements, in the same method. Most of those were relaxed by a learned potential and then loosely by DFT, which in a few left the potential's cell as it was.", "The energies of the metals with a U, and of O₂, F₂ and Cl₂, each have a shift that is fitted to measured formation enthalpies.", "The density takes Cm's mass number as 247.", "A label such as O1 counts that element's sites, in the structure's order.", "Our list of phases has no other structure of this formula, so none was compared.", "Nearly all the compounds of Cm from which the hull is built are copies of like elements' compounds, so a missing competing phase is likelier than usual.", "Curium has no stable isotope, so this crystal is radioactive.", "In our tests on oxides, the gap in r²SCAN with a U missed measured ones by 0.5 eV on average, and was about as often too wide as too narrow.", "With spin–orbit coupling a gap in r²SCAN+U is usually too narrow, so it needn't be nearer the real one than the gap without.", "r²SCAN+U can choose the wrong magnetic order, or give one to a crystal that really has none."], "values": {"formation_energy_eV_per_atom": -2.791, "energy_above_hull_meV_per_atom": 3, "band_gap_eV": 2.54, "gap_is_direct": false, "least_direct_gap_eV": 2.58, "density_g_per_cm3": 7.8, "volume_Å3_per_atom": 11.57, "magnetic_order": "antiferromagnetic", "kind_of_order_is_decided_in_this_method": true, "net_moment_μB_per_formula_unit": 0.0, "formation_energy_with_spin_orbit_eV_per_atom": -2.784, "band_gap_with_spin_orbit_eV": 2.07, "dimensions_of_bonding": 3, "is_polar": true, "nearest_neighbours_Å": {"Fe–O": 2.0, "Y–O": 2.25, "Cm–O": 2.31}, "neighbours": {"Y": "8 O at 2.25 to 2.66 Å [1 more O at 3.24 Å]", "Fe": "6 O at 2.00 to 2.04 Å [FeO₆ octahedron, angles 86 to 93°]", "Cm": "8 O at 2.31 to 2.76 Å [1 more O at 3.13 Å]", "O1": "2 Fe at 2.00 Å (143° apart) and 2 Y at 2.25 and 2.31 Å", "O2": "2 Fe at 2.03 Å (150° apart) and 2 Cm at 2.31 and 2.39 Å", "O3": "2 Fe at 2.02 and 2.04 Å (147° apart), 2 Y at 2.30 and 2.49 Å and 1 Cm at 2.76 Å", "O4": "2 Fe at 2.00 and 2.04 Å (147° apart), 2 Cm at 2.34 and 2.58 Å and 1 Y at 2.66 Å"}, "shortest_distances_of_other_pairs_Å": {"Y–Fe": 3.09, "Fe–Cm": 3.15, "Y–Y": 3.75, "Cm–Cm": 3.76, "Fe–Fe": 3.78, "Y–Cm": 3.92}, "lowest_mixture_of_other_formulas": [{"formula": "FeCmO3", "space_group": "Pnma", "share_of_atoms": 0.5, "formation_energy_eV_per_atom": -2.718, "structure_is_by_analogy": true}, {"formula": "YFeO3", "space_group": "Pnma", "share_of_atoms": 0.5, "formation_energy_eV_per_atom": -2.871, "structure_is_from": "the Materials Project"}], "energy_above_that_mixture_meV_per_atom": 3}, "structure": {"cell": {"a": 7.704, "b": 5.347, "c": 5.618}, "sites": [["Y", "2a", 0, 0.233, 0], ["Fe", "4c", 0.2456, 0.2511, 0.4342], ["Cm", "2b", 0.5, 0.2665, 0.8726], ["O", "2a", 0, 0.3624, 0.3919], ["O", "2b", 0.5, 0.1553, 0.4603], ["O", "4c", 0.1898, 0.0524, 0.7338], ["O", "4c", 0.2976, 0.4457, 0.131]], "relaxed_in": "r²SCAN+U (U = 2.5 eV on Fe)", "before_relaxation": {"source": "a guess, made by putting other elements into another crystal's structure, with its cell estimated from like compounds, by learned potentials and a fit to DFT's volumes", "space_group": "Pmc2_1", "cell": {"a": 7.704, "b": 5.343, "c": 5.63}, "sites": [["Y", "2a", 0, 0.2309, 0], ["Fe", "4c", 0.2478, 0.2515, 0.4323], ["Cm", "2b", 0.5, 0.2673, 0.8657], ["O", "2a", 0, 0.3652, 0.3894], ["O", "2b", 0.5, 0.1443, 0.4666], ["O", "4c", 0.1899, 0.0559, 0.7343], ["O", "4c", 0.3046, 0.4428, 0.1278]]}}, "notes_on_the_results": {"notes": ["Through its 8 O, Y shares faces with 2 Fe, edges with 2 Y, 4 Fe and 2 Cm, and corners with 2 Y, 2 Fe and 4 Cm. Through its 6 O, Fe shares faces with 1 Y and 1 Cm, edges with 2 Y and 2 Cm, and corners with 1 Y, 6 Fe (Fe–O–Fe 143 to 150°) and 1 Cm. Through its 8 O, Cm shares faces with 2 Fe, edges with 2 Y, 4 Fe and 2 Cm, and corners with 4 Y, 2 Fe and 2 Cm.", "The formation energy is relative to hcp Y (ferromagnetic in r²SCAN, unlike the real metal; the moments lower that metal by about 40 meV per Y atom), Fe's fitted energy, antiferromagnetic distorted double hcp Cm and O₂'s fitted energy.", "The relaxed crystal is itself among the listed phases, one built by analogy with a form of GdYFe₂O₆.", "Occupations of the d shells' natural orbitals, out of 1 for each spin, with U = 2.5 eV on Fe: Fe, majority 1.00 × 3, 0.99 × 2 and minority 0.28, 0.27, 0.10 × 2, 0.09.", "The band gap is indirect, from the zone-boundary point k = (0.5, 0, 0.5) to the zone-boundary point k = (0.5, 0.5, 0). The least direct gap lies at the zone-boundary point k = (0.5, 0.5, 0). Here k is in the reciprocal axes of the conventional cell."]}, "run_times": {"relaxation_and_ground_state": ["r²SCAN+U single point, 34 runs (spin-polarised): from 59 s (20 atoms, 24 k-points, light settings) to 3.6 min (20 atoms, 36 k-points) on 4 vCPUs (Intel Xeon), summing to 57 min.", "r²SCAN+U single point, 2 runs (20 atoms, spin-polarised): 78 s (180 k-points) and 1.8 min (160 k-points) on 16 vCPUs (Intel Xeon).", "r²SCAN+U relaxation, 5 runs (20 atoms, spin-polarised): from 82 s (36 k-points, 8 steps) to 26 min (180 k-points, 12 steps) on 16 vCPUs, summing to 38 min.", "r²SCAN+U search for the lowest filling of the orbitals (20 atoms, 18 k-points, spin-polarised, light settings): 2.6 min on 4 vCPUs (Intel Xeon).", "r²SCAN+U single point with band energies, 4 runs (20 atoms, spin-polarised): from 36 s (24 k-points, bands at 12 k-points) to 4.2 min (160 k-points, bands at 154 k-points) on 16 vCPUs (Intel Xeon), summing to 10 min.", "r²SCAN+U+SOC single point with band energies, 2 runs (20 atoms, 24 k-points): 3.8 min (bands at 12 k-points) and 30 min (with a search for the band edges over many further k-points) on 16 vCPUs (Intel Xeon).", "Together these used 27 vCPU-hours."]}}